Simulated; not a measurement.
{"formula": "Sr2EuSbBr3", "space_group": "P4/mmm", "property": "magnetic ordering temperature, exchange couplings and magnons", "method": {"name": "r²SCAN+U (U = 5.4 eV on Eu) linear response, with a classical Monte Carlo", "program": "The DFT code and UppASD 6.0.2", "known_error": "It gave 0.5 to 2.9 times the measured one, and came within a quarter for none."}, "notes": ["These values belong to the calculated collinear order, which may well not be the real one, and another order would have others.", "The spins are turned slightly, with all the electrons free to relax, and the energy is mapped on E = −Σ J e·e over pairs of unit vectors, so a positive J favours parallel spins.", "The model leaves out anisotropy, which can hold a collinear order against a small gain.", "The Curie–Weiss temperature is much rougher than an ordering temperature, and can have the wrong sign where couplings compete.", "A coupling's neighbours are the number of such pairs that an atom of its first site has, on average.", "With the same couplings, quantum spins S would have mean-field and Curie–Weiss temperatures (S + 1)/S times as large as these classical ones.", "The model leaves out the spins' dipolar energy, which matters where they order at a few kelvin.", "With a U the couplings and magnons may still be too strong. Classical spins order too low, which can hide that in the temperature.", "The values leave out spin–orbit coupling.", "The remaining notes are on the crystal's structure and ground state.", "r²SCAN can make the volume of a compound of divalent Eu 5% too small.", "r²SCAN puts europium's filled 4f states too high, so the real gap may be much wider than r²SCAN's.", "With spin–orbit coupling a gap in r²SCAN+rVV10 is usually too narrow, so it needn't be nearer the real one than the gap without.", "r²SCAN+rVV10 can choose the wrong magnetic order, or give one to a crystal that really has none."], "caution": "Some of these results are doubtful; see the notes after them.", "values": {"neel_temperature_K": null, "mean_field_temperature_K": null, "curie_weiss_temperature_K": -24, "model_keeps_the_order": false, "magnon_bandwidth_meV": null, "mean_spins_with_what_they_induce_μB": {"Eu": 7.01}, "chief_couplings": [{"pair": "Eu–Eu", "distance_Å": 6.33, "neighbours": 2, "spins": "opposed", "J_meV": -2.8}, {"pair": "Eu–Eu", "distance_Å": 6.36, "neighbours": 4, "spins": "parallel", "J_meV": -0.14}]}, "structure": {"cell": {"a": 6.363, "c": 6.333}, "sites": [["Sr", "2e", 0, 0.5, 0.5], ["Eu", "1a", 0, 0, 0], ["Sb", "1b", 0, 0, 0.5], ["Br", "1d", 0.5, 0.5, 0.5], ["Br", "2f", 0, 0.5, 0]], "relaxed_in": "r²SCAN+rVV10", "starting_structure": "a calculated one from the Open Quantum Materials Database"}, "ground_state": {"method": "r²SCAN+rVV10", "program": "dft", "energy_above_hull_meV_per_atom": 42, "magnetic_order": "antiferromagnetic"}, "notes_on_the_results": {"notes": ["Europium's couplings are weak, so they can be sensitive to the PAW data, to the U, and to the orbitals on which that acts, which here are orthogonalised pseudo-atomic ones.", "In this calculation it is an insulator.", "All of one atom's couplings add up to: Eu +5.04 meV. In such a sum each counts as positive where it favours this order. The model fades them out between 7 and 14 Å, and each sum is of the faded ones, though the chief couplings are given whole. In the model, parallel spins lie 5.6 meV per spin above this order, with the structure held.", "Cooled in UppASD, the model ends in another collinear order, 0.53 meV per spin below this order. That gain is 17.5% of the cooled state's energy. In that state the Eu–Eu pairs at 6.36 Å that are parallel in this order have a mean cosine of −1.00, and the Eu–Eu pairs at 8.98 Å that are opposed in this order have a mean cosine of +1.00.", "In a classical Monte Carlo (UppASD) the cooled state orders at 9.0 K, against 24 K in mean field. Since that state isn't the collinear order that was calculated, neither of its temperatures is given as a value.", "The response is on a k-mesh of 75 points, with a smearing of 0.05 eV."]}, "run_times": {"this_property": ["r²SCAN+U single point (14 atoms, 36 k-points, spin-polarised, light settings): 23 s on 4 vCPUs (Intel Xeon).", "r²SCAN+U single point with exchange couplings (14 atoms, 75 k-points, spin-polarised): 4.2 min on 8 vCPUs (Intel Xeon).", "UppASD, classical Heisenberg Monte Carlo temperature scan with the model's ground state (2 spins and 32 couplings per cell, supercells of some thousands of spins): 88 s on 2 vCPUs (Intel Xeon).", "Together these used 38 vCPU-minutes."]}}